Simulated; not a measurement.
{"film": "amorphous In–Ga oxide (In:Ga = 2:1)", "defect": "one added H", "method": "Plane-wave PAW DFT in VASP 6.6.1, with the potentials In_d, Ga_d_GW, Zn, O and H, at 450 eV, in a periodic amorphous cell of about 72 metal atoms, made self-consistent at the one k-point (¼, ¼, ¼). Each run begins with a rough one in PBEsol, which in a charged cell gives a BRMIX warning, as it starts from neutral atoms. Every run is a single point at a structure that r²SCAN relaxed in our DFT code, in a cell that a learned potential had quenched. A defect's structure is a minimum from a search about one site. It needn't be the lowest there, nor its charge the stable one. The cell has one defect for about 100 O, and a uniform background cancels any charge. Its O are matched to the perfect film's by the least movement, which also names any vacant site, and a distance from the defect is from the nearest of that site and its H. r²SCAN and LAK are meta-GGAs, and HSE06 is a screened hybrid. A quadrupole coupling, as NMR sees it, is C_Q = eQV_zz/h, where V_zz is the largest principal value in size of the electric field gradient at the nucleus, with the atoms at rest and no spin. η is that tensor's asymmetry, from 0 to 1, and near 1 the sign of C_Q means little. Q is 2.85783 for ²H, −25.58 for ¹⁷O, 772 for ¹¹⁵In, 107 for ⁷¹Ga and 122 for ⁶⁷Zn, in mb (Pyykkö, Mol. Phys. 116, 1328, 2018), the last good to 8%. The cores are frozen, so their polarisation is left out. The atoms described are any H, any hydroxyl's O, the nearest metal to any H on metal and, where electrons are trapped, the nearby metal or pair of metals whose spheres gain most s electrons in r²SCAN. Beside an H, those must also match the metals that hold the electrons in our DFT code. If that leaves no O or no metal, the most changed one is added, which is that within 4 Å whose 1s level the defect moves most, up or down. In, Ga and Zn count as bonded to O within 2.65, 2.35 and 2.5 Å, and to H within 2.45, 2.2 and 2.25, and H to O within 1.3.", "film's_making": "The film is modelled by 8 cubic, periodic and stoichiometric cells of 180 atoms, with no surface and no hydrogen of their own. A learned potential cooled each from a melt, at 10 K/ps from 1,900 to 700 K, at no pressure. r²SCAN relaxed the cells to zero pressure, though a cube keeps a shear stress of about 1 GPa, and aged them: it put a vacancy (neutral, and +2) or a proton at each O, or a hydride beside each metal atom, relaxed, undid that and relaxed again, and kept any form that was over 0.04 eV lower with no O–O or metal–metal bond. A wider search can still find lower ones. A sputtered or ALD film isn't made so, and its structure may differ.", "known_errors": "Against PySCF's r²SCAN with all electrons in 11 small molecules, the gradients at In, Ga and Zn were on average 10 to 12% too small with the usual potentials, and 2 to 4% with semicore ones, which free the next s and p shells. With either they were about 4% too small at O, and 3% too large at H. In four cells of amorphous InGaZnO₄, semicore potentials raised In's by 10%, Ga's by 9% and Zn's by 4%. No value here is corrected for that. In five defects' cells with the usual potentials, a cutoff of 600 eV or four k-points moved an element's in r²SCAN by under 1% on average. No larger cell was tried, and no second code has repeated a film.", "lab_check": "Against seven measured couplings of Zn, Ga and O in crystalline oxides and hydroxides, r²SCAN's median miss was 20%, which misses our bar of 15%, LAK's 20% and HSE06's 18%. r²SCAN's were 20 to 26% too small at three Ga, 43% at the one Zn, and up to 17% too large at three O. With semicore potentials, which we tried afterwards, its median miss was 18%. We found none at In or H, or in a film.", "series": "Quadrupole couplings: added H atoms in amorphous In–Ga oxide (In:Ga = 2:1)", "cell": {"name": "cell 4, site 168", "atoms_with_no_defect": "In48 Ga24 O108", "side_Å": 13.19, "film's_density_g/cm³": 6.44}, "charge": "+1", "hydrogen_is": "a hydroxyl", "atoms_within_4_Å_of_the_defect_or_described_below,_by_their_numbers_in_this_cell,_xyz_in_Å": "H 180: 0.00 0.00 0.00; O 146: 0.15 -0.60 -0.81; O 171: -0.57 0.81 1.12; Ga 61: 0.52 0.81 -2.20; Ga 48: 1.22 -2.08 -0.03; Ga 69: -1.71 -0.69 1.58; O 177: -0.45 -2.22 1.09; O 110: 2.52 -0.81 0.47; O 101: 1.96 1.54 -1.08; In 34: -1.92 -1.43 -1.41; O 125: -0.56 2.38 -1.61; O 168: -2.90 -0.42 0.13; In 20: -0.62 2.83 0.50; In 23: 0.75 0.88 2.76; O 147: -0.96 -0.31 -3.02; Ga 67: 3.35 0.44 -0.62; O 169: -0.97 -0.57 3.27; O 166: 1.14 2.80 1.96; O 152: 1.65 -0.71 -3.26; O 164: 1.85 -0.95 3.11; O 75: -0.65 -2.99 -2.31; O 116: -2.76 2.76 0.08; O 167: 2.04 -2.90 -1.64", "nuclei": [{"nucleus": "²H of atom 180", "is": "a hydroxyl's H", "neighbours_(and_how_many_O_each_metal_has)": "nearest O at 1.022 and 1.49 Å; its O has Ga at 1.99 Å (5 O), Ga at 2.01 Å (6 O), In at 2.31 Å (6 O)", "C_Q_MHz": {"r²SCAN": 0.142, "LAK": 0.137, "HSE06": 0.142}, "η": {"r²SCAN": 0.11, "LAK": 0.12, "HSE06": 0.11}}, {"nucleus": "¹⁷O of atom 146", "is": "a hydroxyl's O", "neighbours_(and_how_many_O_each_metal_has)": "Ga at 1.99 Å (5 O), Ga at 2.01 Å (6 O), In at 2.31 Å (6 O); H at 1.022 Å", "from_the_defect_Å": 1.02, "in_the_perfect_film": "Ga at 1.86 Å (5 O), Ga at 1.87 Å (6 O), In at 2.15 Å (6 O)", "moved_from_there_Å": 0.19, "in_the_perfect_film_in_r²SCAN": {"C_Q_MHz": 5.87, "η": 0.32}, "C_Q_MHz": {"r²SCAN": -2.96, "LAK": -3.25, "HSE06": 2.96}, "η": {"r²SCAN": 1.0, "LAK": 0.89, "HSE06": 0.97}}, {"nucleus": "¹¹⁵In of atom 20", "is": "the most changed metal within 4 Å", "neighbours": "O at 2.11, 2.12, 2.16, 2.19, 2.29 and 2.35 Å; nearest metal Ga at 3.05 Å", "from_the_defect_Å": 2.94, "in_the_perfect_film": "O at 2.08, 2.10, 2.13, 2.19, 2.35 and 2.36 Å; nearest metal Ga at 3.16 Å", "moved_from_there_Å": 0.1, "in_the_perfect_film_in_r²SCAN": {"C_Q_MHz": -164, "η": 0.4}, "C_Q_MHz": {"r²SCAN": -139, "LAK": -138, "HSE06": -144}, "η": {"r²SCAN": 0.69, "LAK": 0.68, "HSE06": 0.71}}], "other_atoms_within_4_Å": {"columns": "the atom (and its neighbours), its distance from the defect in Å, C_Q in MHz in the perfect film in r²SCAN, the same here in r²SCAN, LAK and HSE06, and η here in r²SCAN", "rows": ["O 171 (In2Ga) 1.49 5.04 2.60 -2.27 2.85 0.92", "Ga 61 (6 O) 2.40 -12.9 11.6 11.7 12.0 0.42", "Ga 48 (5 O) 2.41 -25.1 11.1 11.1 -11.3 0.99", "Ga 69 (5 O) 2.43 29.7 30.9 31.1 31.8 0.62", "O 177 (In2Ga2) 2.51 1.09 -1.94 -1.88 -1.99 0.51", "O 110 (InGa2) 2.69 4.55 4.47 4.15 4.71 0.54", "O 101 (InGa2) 2.72 5.15 5.47 5.15 5.69 0.58", "In 34 (6 O) 2.78 -160 -176 -175 -187 0.29", "O 125 (In2Ga2) 2.92 1.71 1.71 1.70 1.71 0.48", "O 168 (InGa2) 2.93 4.38 4.53 4.24 4.69 0.39", "In 23 (5 O) 2.99 -339 330 324 347 0.71", "O 147 (In2Ga2) 3.18 1.46 1.58 1.57 1.54 0.49", "Ga 67 (4 O) 3.43 13.9 14.7 14.6 15.1 0.81", "O 169 (In3Ga) 3.46 -2.58 -2.42 -2.23 -2.51 0.53", "O 166 (In4) 3.61 2.65 2.07 1.98 2.14 0.96", "O 152 (Ga4) 3.72 1.52 1.64 1.54 1.71 0.33", "O 164 (In4) 3.74 -1.70 -1.64 -1.54 -1.72 0.45", "O 75 (In3Ga) 3.83 3.45 3.06 2.82 3.27 0.47", "O 116 (In2Ga) 3.91 5.27 5.30 4.90 5.54 0.68", "O 167 (In2Ga2) 3.91 2.92 3.26 3.21 3.26 0.88"]}, "run_times": ["r²SCAN ground state, with core levels and field gradients, in VASP, 2 runs (180 to 181 atoms): 723 to 1,107 s each on 16 vCPUs (AMD EPYC).", "LAK ground state, with core levels and field gradients, in VASP (181 atoms): 887 s on 16 vCPUs (Intel Xeon).", "HSE06 ground state, with core levels and field gradients, in VASP (181 atoms): 3,046 s on 16 vCPUs (AMD EPYC)."]}